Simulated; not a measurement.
{"series": "Binding of SO₄²⁻, to give M(I) with 1 × sulfate, at a net charge of −1", "what_changes": "the element M", "about": "These values are gathered from the members' own records, and the series may have further members that aren't given here. A pair of members is compared in the methods that have both. The methods disagree on it if two put it in opposite orders, each by more than any stated margin, and it's otherwise too close to tell if one is within that margin. Signs are counted likewise. A percentage is null where the mean size is within the margin. Agreement between methods doesn't show that they're right.", "quantities": [{"quantity": "log₁₀ K of binding, with 12 outer waters", "methods_and_checks": ["Single points in def2-TZVPD and SMD water, with any CCSD(T) in a local approximation (DLPNO) and near its basis limit, on B3LYP-D4's structures and vibrations of the lowest forms that a learned potential proposed, at 25 °C. Any CCSD(T) has ωB97M-V's outer waters. All methods share their arrangements, which scatter by about 6 kJ/mol a solute, so small differences between members may be chance. Against 553 binding constants that were measured, or follow from measured constants, ωB97M-V's values with 12 outer waters were 2.5 powers of ten off on average (50% of their mean size), with a mean error of +1.8. The other methods' average misses were: PBE0-D3(BJ) 3.3, r²SCAN-D4 2.9, CCSD(T) 2.5 (on 131). Between like-charged cases that differ only in the ion or the ligand, the 2741 changes were off by 67% of their measured mean size, and 92% of the 1754 of a power of ten or more had the right sign. Within one oxidation state, the 2708 changes were off by 67% of their measured mean size, and 92% of the 1736 of a power of ten or more had the right sign. The check of ωB97M-V, whose marks were 2 powers of ten, 50% and 85%, was missed."], "members": [{"member": "Cu", "note": "[Cu(H₂O)₄]⁺ + SO₄²⁻ ⇌ [Cu(SO₄)(H₂O)₂]⁻ + 2 H₂O.", "ωB97M-V": 2.3, "PBE0-D3(BJ)": 4.1, "r²SCAN-D4": 3.7}, {"member": "Ag", "note": "[Ag(H₂O)₄]⁺ + SO₄²⁻ ⇌ [Ag(SO₄)(H₂O)₃]⁻ + H₂O. Its record lists a doubt.", "ωB97M-V": -0.5, "PBE0-D3(BJ)": 0.7, "r²SCAN-D4": -0.2}, {"member": "Au", "note": "[Au(H₂O)₂]⁺ + SO₄²⁻ ⇌ [Au(SO₄)(H₂O)]⁻ + H₂O.", "ωB97M-V": 3.9, "PBE0-D3(BJ)": 3.2, "r²SCAN-D4": 3.4, "CCSD(T)": 6.4}], "agreement": {"margin": 0.5, "all methods": {"on_each_member's_sign": {"agree": 2, "disagree": 0, "too_close_to_tell": 1}, "on_each_pair's_order": {"agree": 2, "disagree": 1}}, "PBE0-D3(BJ) against ωB97M-V": {"on_each_member's_sign": {"agree": 2, "disagree": 0, "too_close_to_tell": 1}, "on_each_pair's_order": {"agree": 2, "disagree": 1}, "mean_difference": 0.767, "mean_absolute_difference_as_percent_of_the_mean_size": 55.2, "mean_absolute_difference_in_changes_between_members_as_percent_of_their_mean_size": 56.8}, "r²SCAN-D4 against ωB97M-V": {"on_each_member's_sign": {"agree": 2, "disagree": 0, "too_close_to_tell": 1}, "on_each_pair's_order": {"agree": 2, "disagree": 0, "too_close_to_tell": 1}, "mean_difference": 0.4, "mean_absolute_difference_as_percent_of_the_mean_size": 32.8, "mean_absolute_difference_in_changes_between_members_as_percent_of_their_mean_size": 43.2}}}, {"quantity": "log₁₀ K of binding, with no outer waters", "methods_and_checks": ["Single points in def2-TZVPD and SMD water, with any CCSD(T) in a local approximation (DLPNO) and near its basis limit, on B3LYP-D4's structures and vibrations of the lowest forms that a learned potential proposed, at 25 °C. Each species' form was chosen by ωB97M-V, allowing for outer waters, and so needn't be its lowest without them, or in another method. Against 553 binding constants that were measured, or follow from measured constants, ωB97M-V's values with no outer waters were 9.3 powers of ten off on average (185% of their mean size), with a mean error of +9.3. The other methods' average misses were: PBE0-D3(BJ) 10.0, r²SCAN-D4 10.1, LC-ωPBE-D3(BJ) 10.4, CCSD(T) 9.1 (on 188). Between like-charged cases that differ only in the ion or the ligand, the 2741 changes were off by 121% of their measured mean size, and 93% of the 1754 of a power of ten or more had the right sign. Within one oxidation state, the 2708 changes were off by 120% of their measured mean size, and 93% of the 1736 of a power of ten or more had the right sign. The check of ωB97M-V, whose marks were 2 powers of ten, 50% and 85%, was missed."], "members": [{"member": "Cu", "note": "[Cu(H₂O)₄]⁺ + SO₄²⁻ ⇌ [Cu(SO₄)(H₂O)₃]⁻ + H₂O.", "ωB97M-V": 6.6, "PBE0-D3(BJ)": 7.5, "r²SCAN-D4": 9.1, "LC-ωPBE-D3(BJ)": 6.8, "CCSD(T)": 7.5}, {"member": "Ag", "note": "[Ag(H₂O)₅]⁺ + SO₄²⁻ ⇌ [Ag(SO₄)(H₂O)₃]⁻ + 2 H₂O. Its record lists a doubt.", "ωB97M-V": 6.2, "PBE0-D3(BJ)": 7.3, "r²SCAN-D4": 7.4, "LC-ωPBE-D3(BJ)": 6.8, "CCSD(T)": 7.5}, {"member": "Au", "note": "[Au(H₂O)₂]⁺ + SO₄²⁻ ⇌ [Au(SO₄)(H₂O)]⁻ + H₂O.", "ωB97M-V": 8.9, "PBE0-D3(BJ)": 9.9, "r²SCAN-D4": 11.1, "LC-ωPBE-D3(BJ)": 9.0, "CCSD(T)": 11.3}], "agreement": {"margin": 0.5, "all methods": {"on_each_member's_sign": {"agree": 3, "disagree": 0}, "on_each_pair's_order": {"agree": 2, "disagree": 0, "too_close_to_tell": 1}}, "PBE0-D3(BJ) against ωB97M-V": {"on_each_member's_sign": {"agree": 3, "disagree": 0}, "on_each_pair's_order": {"agree": 2, "disagree": 0, "too_close_to_tell": 1}, "mean_difference": 1.0, "mean_absolute_difference_as_percent_of_the_mean_size": 13.8, "mean_absolute_difference_in_changes_between_members_as_percent_of_their_mean_size": 7.4}, "r²SCAN-D4 against ωB97M-V": {"on_each_member's_sign": {"agree": 3, "disagree": 0}, "on_each_pair's_order": {"agree": 2, "disagree": 0, "too_close_to_tell": 1}, "mean_difference": 1.97, "mean_absolute_difference_as_percent_of_the_mean_size": 27.2, "mean_absolute_difference_in_changes_between_members_as_percent_of_their_mean_size": 48.1}, "LC-ωPBE-D3(BJ) against ωB97M-V": {"on_each_member's_sign": {"agree": 3, "disagree": 0}, "on_each_pair's_order": {"agree": 2, "disagree": 0, "too_close_to_tell": 1}, "mean_difference": 0.3, "mean_absolute_difference_as_percent_of_the_mean_size": 4.1, "mean_absolute_difference_in_changes_between_members_as_percent_of_their_mean_size": 18.5}, "CCSD(T) against ωB97M-V": {"on_each_member's_sign": {"agree": 3, "disagree": 0}, "on_each_pair's_order": {"agree": 2, "disagree": 0, "too_close_to_tell": 1}, "mean_difference": 1.53, "mean_absolute_difference_as_percent_of_the_mean_size": 21.2, "mean_absolute_difference_in_changes_between_members_as_percent_of_their_mean_size": 55.6}}}, {"quantity": "the product's shortest bond from the centre to that ligand, in Å", "methods_and_checks": ["B3LYP-D4 in C-PCM water, with no outer waters. Each species' form was chosen by ωB97M-V, allowing for outer waters, and so needn't be its lowest without them, or in another method."], "members": [{"member": "Cu", "note": "In [Cu(SO₄)(H₂O)₃]⁻.", "B3LYP-D4": 1.998}, {"member": "Ag", "note": "In [Ag(SO₄)(H₂O)₃]⁻.", "B3LYP-D4": 2.337}, {"member": "Au", "note": "In [Au(SO₄)(H₂O)]⁻.", "B3LYP-D4": 2.022}]}]}